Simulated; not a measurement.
{"formula": "KTiBr3", "space_group": "P1", "property": "relaxed structure and formation energy", "method": {"name": "r²SCAN+U+rVV10 (U = 1.4 eV on Ti)", "program": "dft", "known_error": "On oxides and halides with a U in our tests, it missed measured formation enthalpies by 0.03 eV per atom and volumes by 2% on average. Its competing phases and elements may have used one too. Put on one zero, their energies agreed within 0.13 meV per atom in nine of ten, but about one magnetic run in fifty ended in another state."}, "notes": ["A learned potential took the relaxation's first steps, and DFT finished it. No distortion of lower symmetry was looked for, except any that an order of spins or orbitals brings, so the crystal may be unstable against one.", "The hull is built from a list of measured and predicted phases of these elements, in the same method. Most of those were relaxed by a learned potential and then loosely by DFT, which in a few left the potential's cell as it was.", "The energies of the metals with a U, and of O₂, F₂ and Cl₂, each have a shift that is fitted to measured formation enthalpies.", "A label such as K1 counts that element's sites, in the structure's order.", "The formation energy is relative to bcc K, Ti's fitted energy and solid Br₂.", "In our tests on five chlorides and bromides, the gap in r²SCAN with a U was up to 1.5 eV too narrow.", "r²SCAN+U+rVV10 can choose the wrong magnetic order, or give one to a crystal that really has none.", "With a U, an order of the d orbitals can distort a crystal far more than it really does."], "caution": "Some of these results are doubtful; see the notes after them.", "structure": {"cell": {"a": 6.526, "b": 12.652, "c": 12.676, "alpha": 60.14, "beta": 89.93, "gamma": 89.94}, "sites": [["K", "1a", 0, 0, 0], ["K", "1a", 0.0006, 0.3114, 0.3479], ["K", "1a", 0.0021, 0.6487, 0.663], ["K", "1a", 0.4991, 0.6407, 0.34], ["K", "1a", 0.5006, 0.3283, 0.9923], ["K", "1a", 0.5034, 0.9918, 0.677], ["Ti", "1a", 0.138, 0.9854, 0.3363], ["Ti", "1a", 0.1387, 0.6534, 0.0031], ["Ti", "1a", 0.336, 0.3197, 0.6704], ["Ti", "1a", 0.6371, 0.653, 0.0041], ["Ti", "1a", 0.6396, 0.9861, 0.3361], ["Ti", "1a", 0.836, 0.3201, 0.6704], ["Br", "1a", 0.0844, 0.4969, 0.5077], ["Br", "1a", 0.0869, 0.1573, 0.6555], ["Br", "1a", 0.0895, 0.3073, 0.8466], ["Br", "1a", 0.3843, 0.4659, 0.1516], ["Br", "1a", 0.3859, 0.7982, 0.4775], ["Br", "1a", 0.3881, 0.6934, 0.8162], ["Br", "1a", 0.389, 0.0338, 0.1484], ["Br", "1a", 0.3889, 0.8008, 0.0442], ["Br", "1a", 0.3897, 0.1266, 0.384], ["Br", "1a", 0.585, 0.333, 0.4938], ["Br", "1a", 0.5862, 0.4831, 0.6842], ["Br", "1a", 0.5895, 0.1427, 0.8325], ["Br", "1a", 0.885, 0.5131, 0.9551], ["Br", "1a", 0.8852, 0.8386, 0.2952], ["Br", "1a", 0.8872, 0.6056, 0.1913], ["Br", "1a", 0.8881, 0.947, 0.5232], ["Br", "1a", 0.8897, 0.8411, 0.8627], ["Br", "1a", 0.8907, 0.1732, 0.188]], "relaxed_in": "r²SCAN+U+rVV10 (U = 1.4 eV on Ti)", "before_relaxation": {"source": "a calculated one from the Materials Project", "space_group": "P6_3", "cell": {"a": 13.4, "c": 5.929}, "sites": [["K", "6c", 0.0009, 0.3576, 0], ["Ti", "2a", 0, 0, 0.4955], ["Ti", "2b", "1/3", "2/3", 0.2805], ["Ti", "2b", "1/3", "2/3", 0.7194], ["Br", "6c", 0.0951, 0.1913, 0.7457], ["Br", "6c", 0.1619, 0.4941, 0.4991], ["Br", "6c", 0.1719, 0.6676, 0.0007]]}}, "values": {"formation_energy_eV_per_atom": -1.671, "energy_above_hull_meV_per_atom": 0, "band_gap_eV": 2.04, "gap_is_direct": false, "least_direct_gap_eV": 2.06, "density_g_per_cm3": 3.59, "volume_Å3_per_atom": 30.26, "magnetic_order": "ferrimagnetic", "kind_of_order_is_decided_in_this_method": true, "net_moment_μB_per_formula_unit": 0.0, "dimensions_of_bonding": 3, "is_polar": true, "nearest_neighbours_Å": {"Ti–Br": 2.68, "K–Br": 3.3}, "neighbours": {"K1, K2, K3, K4, K5 and K6": "8 Br at 3.30 to 4.12 Å [2 more Br at 4.29 to 4.39 Å]", "Ti1, Ti2, Ti3, Ti4, Ti5 and Ti6": "6 Br at 2.68 to 2.72 Å and 2 Ti at 3.25 to 3.27 Å [TiBr₆ octahedron, angles 87 to 94°]", "Br1, Br4, Br6, Br8, Br12, Br14, Br16 and Br18": "2 Ti at 2.69 to 2.72 Å (74° apart) and 3 K (2 at 3.33 to 3.42 and 1 at 3.83 to 4.12 Å)", "Br2, Br3, Br10 and Br11": "2 Ti at 2.69 to 2.72 Å (74° apart) and 3 K at 3.34 to 3.83 Å", "Br5, Br7, Br9, Br13, Br15 and Br17": "2 Ti at 2.68 to 2.71 Å (75° apart) and 2 K at 3.30 to 3.33 Å"}, "lowest_mixture_of_other_formulas": [{"formula": "TiBr2", "space_group": "P-3m1", "share_of_atoms": 0.6, "formation_energy_eV_per_atom": -1.465, "structure_is_from": "the Materials Project"}, {"formula": "KBr", "space_group": "Fm-3m", "share_of_atoms": 0.4, "formation_energy_eV_per_atom": -1.979, "structure_is_from": "the Materials Project"}], "energy_above_that_mixture_meV_per_atom": -1}, "notes_on_the_results": {"notes": ["The crystal's relaxation moved far from the starting structure.", "The crystal's structure is within 0.1 Å of space group P6_3.", "The crystal's relaxation began in space group P6_3 with 30 atoms in the primitive cell, and didn't keep that symmetry.", "Through its 6 Br, each Ti shares faces with 2 Ti. That count leaves out K.", "Another structure of this formula, one from the Materials Project in space group P1, lies 16 meV per atom above the crystal.", "Its opposed Ti moments are equal, as in an antiferromagnet, and it counts as ferrimagnetic only because no symmetry relates their sites.", "Occupations of the d shells' natural orbitals, out of 1 for each spin, with U = 1.4 eV on Ti: Ti5, majority 0.99, 0.96, 0.15, 0.14, 0.05 and minority 0.13 × 2, 0.07, 0.04, 0.03; Ti1, majority 0.99, 0.96, 0.15, 0.14, 0.05 and minority 0.13 × 2, 0.07, 0.04, 0.03; Ti2, majority 0.99, 0.96, 0.15, 0.14, 0.05 and minority 0.13 × 2, 0.07, 0.04, 0.03; Ti6, majority 0.99, 0.96, 0.15, 0.14, 0.05 and minority 0.13 × 2, 0.07, 0.04, 0.03. Other sites are left out.", "The electrons with a U may settle in several states, and this is the lowest that a search found in this cell. The orbitals with a U have less symmetry than the starting structure, and the atoms were free to follow.", "The band gap runs from the top of the valence bands at Γ in the spin of the positive moments to the bottom of the conduction bands at the zone-boundary point k = (0.5, 0.5, 0.5) in the other. The least direct gap within one spin lies at the zone-boundary point k = (0.5, 0, 0.5). Here k is in the reciprocal axes of the conventional cell."]}, "run_times": {"relaxation_and_ground_state": ["The learned potential PET-MAD, first guess at the structure, which DFT may not use (30 atoms): 15 s on 4 vCPUs (Intel Xeon).", "r²SCAN+U+rVV10 single point, 3 runs (30 atoms, 16 k-points, spin-polarised): 88 s to 2.4 min each on 16 vCPUs (AMD EPYC), summing to 5.8 min.", "r²SCAN+U+rVV10 search for the lowest filling of the orbitals, 3 runs (30 atoms, spin-polarised, light settings): from 5.5 min (4 k-points) to 34 min (12 k-points) on 16 vCPUs (AMD EPYC), summing to 46 min.", "r²SCAN+U+rVV10 single point, 62 runs: from 21 s (30 atoms, 8 k-points, spin-polarised, light settings) to 4.0 min (30 atoms, 54 k-points, spin-polarised, light settings) on 16 vCPUs (AMD EPYC), summing to 1.9 h.", "r²SCAN+U+rVV10 relaxation, 8 runs (30 atoms, spin-polarised): from 1.9 min (12 k-points, 5 steps) to 17 min (45 k-points, 16 steps) on 16 vCPUs (AMD EPYC), summing to 52 min.", "r²SCAN+U+rVV10 single point with band energies, 2 runs (30 atoms, 48 k-points, spin-polarised): 3.3 min (bands at 66 k-points) and 3.5 min (bands at 85 k-points) on 16 vCPUs (AMD EPYC).", "Together these used 60 vCPU-hours."]}}